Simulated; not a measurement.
{"formula": "Ba", "space_group": "Im-3m", "property": "the elastic constants, and the bulk, shear and Young's moduli", "method": {"name": "small strains, starting from the crystal as relaxed in rVV10", "program": "VASP 6.6.1", "run_in": "rVV10", "as_run": ["VASP strained the relaxed crystal, in rVV10."], "in_general": "The cell is strained slightly along each independent direction, its atoms are relaxed, and the elastic constants are read from the stresses, in the ground state's own method and magnetic order. The moduli are Hill's means for a dense polycrystal at 0 K. They say how a perfect crystal gives at first, and nothing of when it yields or breaks. Our DFT code, VASP or ABINIT gives the forces and stresses, and our own scripts fit the constants to them. Outside our DFT code they also relax the atoms, and they correct VASP's stress for its cutoff."}, "notes": ["VASP strained the relaxed crystal, in rVV10."], "caution": "Some of these results are doubtful; see the notes after them.", "structure": {"cell": {"a": 4.928}, "sites": [["Ba", "2a", 0, 0, 0]], "relaxed_in": "rVV10", "starting_structure": "a measured one from the Crystallography Open Database"}, "values": {"bulk_modulus_in_GPa": 10, "shear_modulus_in_GPa": 6, "Young's_modulus_in_GPa": 15}, "notes_on_the_results": {"notes": ["Elastic constants in GPa (atoms relaxed under strains of about 2%): C₁₁ = 13.3, C₁₂ = 8.5, C₄₄ = 11.2.", "A polycrystal, by Hill's mean: bulk modulus 10.1 GPa, shear modulus 6.1 GPa, Young's modulus 15.2 GPa, Poisson's ratio 0.25. The crystal is so anisotropic that the mean is only a rough guide, since Reuss's and Voigt's bounds put the shear modulus between 4.5 and 7.7 GPa."]}, "run_times": {"this_calculation": ["The learned potential PET-OMat, finite-difference Hessian to precondition DFT's relaxation, 2 runs (1 atom): 1 s each on 4 vCPUs (AMD EPYC).", "VASP, rVV10 relaxation in a fixed cell for the elastic constants, 2 runs (1 atom, 19×19×19 k-mesh, 1 step): 52 to 54 s each on 16 vCPUs (AMD EPYC).", "Together these used 28 vCPU-minutes."]}}